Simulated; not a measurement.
{"fragment": "Al(CH3)F", "formula": "AlCH3F", "face": "Ru(0001)", "about": "Part of a network of reactions for the thermal atomic layer deposition of Ru on itself. The slab was cut from the crystal at rev-vdW-DF2's lattice (a = 2.711, c = 4.276 Å), and is 6.4 Å thick, with its lowest 50% of atoms held. In rev-vdW-DF2's tests of this slab with Cl, CO and an adatom, a finer k-mesh than the energies' moved an energy of adsorption by up to 0.01 eV (0.5%), a wider cell (where the site was the same) by 0.01 eV (0.6%), and more held layers by 0.07 eV (3.3%), where the percentages are of those energies' mean size.", "method": "Plane-wave PAW DFT. rev-vdW-DF2 made the structures and vibrations, from starts that learned potentials proposed, and r²SCAN+rVV10, optB88-vdW and RPBE are single points on those structures. optB88-vdW is close kin to rev-vdW-DF2, so their agreement shows little, and RPBE has no dispersion, so it binds large fragments too weakly. A star marks what is adsorbed. Each fragment is alone in its cell on a clean face, where a film that grows is crowded and rough. Energies are electronic, with no zero-point energy unless they say so. The slab is Ru64, with its lowest 32 atoms held, in a cell of 1.02 nm² by 25 Å, with a dipole correction. Its k-mesh is 2×2 shifted for structures and 3×3 shifted for energies, which are extrapolated from a Gaussian smearing of 0.2 eV. Each energy had a search for lower electronic states. rev-vdW-DF2's also tested for a magnet, and the other methods have spin only where it found one. Free molecules and solids were relaxed in rev-vdW-DF2 too, in cells and meshes of their own, and each method has one cutoff for them and the slab. Atoms count as bonded within 1.22 times the sum of their covalent radii plus 0.1 Å, and hollows of different stacking aren't told apart. Wavenumbers are with the slab held still, so by the reduced mass the stretch of a bond to one of its atoms is too low, by up to about half where that atom is much the lighter.", "search": "The learned potential PET-MAD relaxed 112 starts, which were made by docking it at random sites. It then tried 64 changes to the lowest. Another learned potential relaxed 144 more starts. DFT relaxed 5 of the proposed structures.", "known_errors": ["Against 9 binding energies of H, O and small molecules on Ru, Rh and Ir, derived from measurements, the mean absolute error was 0.33 eV (29% of the mean size) in rev-vdW-DF2, 0.49 (43%) in r²SCAN+rVV10, 0.33 (29%) in optB88-vdW and 0.29 (25%) in RPBE. In rev-vdW-DF2, all of them were too strong. RPBE's error is mostly that of NH₃ and two alkanes, which it binds too weakly or not at all. In rev-vdW-DF2, 7 differences between them of over 0.2 eV (0.61 on average) were 25% off, and 100% had the right sign. So rev-vdW-DF2 missed our pass mark (0.2 eV and 25%, with differences under 50% off and 85% right in sign). Trends between faces are barely tested. No measured case had a halogen, a precursor or a large ligand, or was on Mo or a compound.", "In all 26 whole reactions that were checked against tabulated enthalpies (of metal halides, carbonyls and RuO₄), all four methods put the way from the gaseous precursor to the film too far uphill, by a mean 1.6 to 1.9 eV a molecule (47% to 57% of the mean size). Their spread doesn't show this error, and how it's shared among the steps is unknown.", "A random 75 early fragments were searched again, about three times as hard and from another seed. In rev-vdW-DF2 that found a state over 0.1 eV lower (3% of a mean formation energy) in 6 of them, by at most 0.8 eV. The larger ones among them had had about 50 to 65 starts on PET-MAD, where later ones have 112."], "first_starts_that_became_something_else_on_PET-MAD": {"AlF* + CH3*": 13}, "formation_energy_eV": {"reaction": "Al(solid) + CH4(g) + HF(g) → Al(CH3)F* + H2(g)", "rev-vdW-DF2": -2.35, "r²SCAN+rVV10": -2.57, "optB88-vdW": -2.48, "RPBE": -1.5, "range": "1.07 eV, 48% of their mean size (0.22 eV without RPBE)", "signs": "agree"}, "in_rev-vdW-DF2": {"bonded": "Al to 3 Ru; C to 1 Ru", "bonds_to_the_slab_Å": {"Al1–Ru(s)": [2.54, 2.54, 2.55], "C2–Ru(s)": [2.28]}, "own_bonds_Å": {"Al1–C2": 2.23, "C2–H3": 1.1, "C2–H4": 1.11, "C2–H5": 1.1, "Al1–F6": 1.66}, "bader_charge_e": 0.72, "bader_charges_e": {"Al1": 2.02, "C2": -0.53, "H3": 0.03, "H4": 0.03, "H5": 0.03, "F6": -0.87}, "work_function_eV": {"clean": 5.3, "with_it": 5.49}, "d_band_centre_of_the_bonded_atoms_when_clean_eV": -1.46, "largest_move_of_a_slab_atom_Å": 0.11, "wavenumbers_cm-1": "47 65 83 123 153 159 200 264 383 526 688 812 1186 1370 1383 2845 2910 2968", "poses_and_their_eV_above_it_on_the_structures_mesh": [["Al to 3 Ru; C to 1 Ru", 0.0], ["Al to 3 Ru; C to 1 Ru", 0.05], ["Al to 3 Ru; F to 1 Ru", 0.16], ["Al to 3 Ru; F to 1 Ru", 0.17]], "structure_Å": "Al1 0.00 0.00 1.99; C2 -0.02 2.21 2.31; H3 0.89 2.04 2.92; H4 -0.04 3.30 2.15; H5 -0.91 2.01 2.93; F6 0.00 -0.43 3.60; Ru(s) -0.01 1.68 0.09; Ru(s) 1.40 -0.74 0.01; Ru(s) -1.42 -0.74 0.01"}, "doubts": ["Some of these results are doubtful; see the notes after them."], "notes_on_the_results": {"doubts": ["In DFT 1 of its 5 starts didn't stay whole, and the lowest of those became AlF* + CH3*, so this minimum may be a high and short-lived one, whose energy is no guide to how strongly the face binds it."]}, "run_times": ["a search for a fragment's poses with the learned potential PET-MAD (70 atoms): 491 s on 16 vCPUs (Intel Xeon).", "relaxations with a learned potential, and not DFT (70 atoms): 24 s on one shared H100.", "rev-vdW-DF2 relaxation of a slab, 6 runs (64 to 70 atoms): 29 to 373 s each on 16 vCPUs (AMD EPYC, Intel Xeon).", "rev-vdW-DF2 single point on a slab, with a search for lower electronic states, 3 runs (64 to 70 atoms): 18 to 339 s each on 16 vCPUs (AMD EPYC).", "r²SCAN+rVV10 single point on a slab, with a search for lower electronic states, 2 runs (64 to 70 atoms): 115 to 294 s each on 16 vCPUs (AMD EPYC, Intel Xeon).", "optB88-vdW single point on a slab, with a search for lower electronic states, 2 runs (64 to 70 atoms): 35 to 282 s each on 16 vCPUs (AMD EPYC, Intel Xeon).", "RPBE single point on a slab, with a search for lower electronic states, 2 runs (64 to 70 atoms): 31 to 166 s each on 16 vCPUs (AMD EPYC, Intel Xeon).", "rev-vdW-DF2 force constants of an adsorbate by finite differences in the DFT code (70 atoms): 1,150 s on 16 vCPUs (Intel Xeon)."]}